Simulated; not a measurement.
{"formula": "C2H6BiN9OS", "space_group": "P-1", "property": "Seebeck coefficient against doping and temperature", "of": {"carriers": "holes"}, "method": {"name": "Boltzmann equation at a constant relaxation time, on r²SCAN's bands with spin–orbit coupling and without rVV10", "program": "The DFT code and BoltzTraP2 26.3.1", "known_error": "In our only tests with gaps over 1 eV in r²SCAN, on three oxides and TiCoSb, whose gaps reach 2.2 eV, it fell short of all 14 measured coefficients, typically by a third. Our checks add no k-points between the lines that a note describes, so a value can occasionally be off by several times what they show, above all where many bands cross near an edge, as in a supercell."}, "notes": ["Each mass is that of one parabolic band with as many holes and the same conductivity or Seebeck coefficient.", "The values without an axis are for grains of all orientations side by side. In so low a symmetry the axes are the conductivity's principal ones, which are found anew at each doping and temperature.", "While one sign of carrier conducts, the coefficient depends on how the relaxation time changes with energy, and not on its length. The second set of values has scattering in proportion to the density of states, which in doped crystals missed measurements by more, nearly always falling short, and sometimes had the wrong sign.", "The highest power factor is sought among the dopings of 10¹⁷ to 10²¹ per cm³ that give the coefficient the carriers' own sign, and leave the Fermi level within 0.5 eV of the gap.", "Doping only moves the Fermi level in the static crystal's bands, which is crude at 10²¹ per cm³. Phonon drag and polarons are left out, and whether the crystal can be so doped or so heated isn't calculated.", "The remaining notes are on the crystal's structure and ground state.", "r²SCAN makes azides too stable beside N₂. So an azide can seem stable though the real one would release energy by giving off N₂.", "Without spin–orbit coupling, the gap in r²SCAN+rVV10 of a compound of Pb, Bi or Po can be far wider than the real one, as it is in PbTe and Bi₂Te₃.", "With spin–orbit coupling a gap in r²SCAN+rVV10 is usually too narrow, so it needn't be nearer the real one than the gap without."], "values": {"net_doping_per_cm3": [1e+18, 1e+19, 1e+20, 1e+21], "seebeck_coefficient_microvolt_per_K": {"300 K": [653, 454, 258, 75], "600 K": [709, 511, 312, 113], "900 K": [738, 540, 341, 141]}, "seebeck_coefficient_with_scattering_by_density_of_states_microvolt_per_K": {"300 K": [629, 431, 236, 58], "600 K": [692, 494, 296, 101], "900 K": [725, 527, 329, 131]}, "seebeck_coefficient_by_axis_microvolt_per_K": {"best conducting": {"300 K": [646, 448, 251, 64], "600 K": [697, 499, 300, 110], "900 K": [728, 530, 332, 144]}, "second": {"300 K": [695, 497, 302, 105], "600 K": [745, 547, 347, 126], "900 K": [760, 561, 361, 142]}, "third": {"300 K": [606, 406, 202, -7], "600 K": [644, 446, 246, 41], "900 K": [682, 484, 285, 90]}}, "conductivity_over_relaxation_time_1e18_per_ohm_m_s": {"300 K": [0.008, 0.079, 0.78, 6.4], "600 K": [0.0062, 0.062, 0.61, 5.1], "900 K": [0.0049, 0.049, 0.48, 4.1]}, "conductivity_over_relaxation_time_by_axis_1e18_per_ohm_m_s": {"best conducting": {"300 K": [0.015, 0.15, 1.4, 11], "600 K": [0.011, 0.11, 1.0, 8.4], "900 K": [0.008, 0.08, 0.78, 6.7]}, "second": {"300 K": [0.0058, 0.058, 0.6, 7.2], "600 K": [0.0064, 0.064, 0.64, 6.2], "900 K": [0.0058, 0.058, 0.57, 5.1]}, "third": {"300 K": [0.0032, 0.032, 0.29, 1.0], "600 K": [0.0016, 0.015, 0.14, 0.73], "900 K": [0.00092, 0.0091, 0.087, 0.54]}}, "fermi_level_below_the_valence_band_top_eV": {"300 K": [-0.14, -0.08, -0.02, 0.08], "600 K": [-0.33, -0.21, -0.09, 0.06], "900 K": [-0.54, -0.36, -0.18, 0.03]}, "conductivity_mass_in_electron_masses": {"300 K": [3.5, 3.5, 3.6, 4.4], "600 K": [4.5, 4.5, 4.6, 5.5], "900 K": [5.8, 5.8, 5.9, 6.9]}, "seebeck_mass_in_electron_masses": {"300 K": [3.4, 3.4, 3.4, 2.6], "600 K": [2.7, 2.7, 2.6, 2.1], "900 K": [2.2, 2.2, 2.2, 1.9]}, "highest_power_factor_over_relaxation_time_1e10_W_per_m_K2_s": {"300 K": 6.2, "600 K": 8.6, "900 K": 9.1}, "doping_at_that_power_factor_per_cm3": {"300 K": 3e+20, "600 K": 4e+20, "900 K": 5e+20}, "seebeck_coefficient_at_that_power_factor_microvolt_per_K": {"300 K": 172, "600 K": 190, "900 K": 194}, "gap_of_these_bands_eV": 2.53}, "structure": {"cell": {"a": 6.309, "b": 6.876, "c": 11.391, "alpha": 98.26, "beta": 103.97, "gamma": 104.64}, "sites": [["Bi", "2i", 0.2221, 0.3259, 0.0457], ["C", "2i", 0.121, 0.1533, 0.4055], ["C", "2i", 0.4193, 0.7381, 0.5595], ["O", "2i", 0.3105, 0.3697, 0.2657], ["N", "2i", -0.0083, 0.6207, 0.3226], ["N", "2i", 0.0064, 0.5943, 0.2239], ["N", "2i", 0.0224, 0.5657, 0.1195], ["N", "2i", 0.1272, 0.9336, 0.9242], ["N", "2i", 0.2715, 0.8722, 0.8948], ["N", "2i", 0.4087, 0.812, 0.8633], ["N", "2i", 0.411, 0.1652, 0.6944], ["N", "2i", 0.4394, 0.2595, 0.7911], ["N", "2i", 0.4705, 0.3597, 0.8932], ["H", "2i", 0.0489, 0.8851, 0.6596], ["H", "2i", 0.1323, 0.0258, 0.451], ["H", "2i", 0.1601, 0.2954, 0.4737], ["H", "2i", 0.2857, 0.6721, 0.6002], ["H", "2i", 0.3889, 0.8715, 0.5258], ["H", "2i", 0.4295, 0.6266, 0.4846], ["S", "2i", 0.3197, 0.176, 0.3169]], "relaxed_in": "r²SCAN+rVV10", "starting_structure": "a measured one from the Crystallography Open Database"}, "ground_state": {"method": "r²SCAN+rVV10", "program": "dft", "energy_above_hull_meV_per_atom": 437, "magnetic_order": "none"}, "notes_on_the_results": {"notes": ["The bands have a gap of 2.53 eV, against a gap of 3.10 eV without spin–orbit coupling.", "Within 0.3 eV of their top, the valence bands have maxima at Γ (one valley) and at a point near k = (0.37, 0.23, 0.08) (2 valleys, 0.28 eV lower). Here k is in the reciprocal axes of the conventional cell. Valleys with a barrier of under 15 meV between them count as one. Where two bands cross, the interpolation can make the crossing look like a valley.", "The sums count the calculated bands' states within 1.2 eV of the band edges, with BoltzTraP2's limit on the Fermi function's argument (fd._FD_XMAX) set to 60. For the second set, our script finds the mean squared velocity at each energy in bins of 0.005 meV, on up to eight randomly shifted k-meshes.", "BoltzTraP2 interpolated the bands from 453 k-points that symmetry leaves distinct, and misses further points near the edges by about 1 meV. The crystal's lattice planes lie up to 10.8 Å apart, so each k-point near a band edge was put on a line of 12 across the zone, at right angles to those planes. As a check, the sums were repeated with lines of half as many, and with a Fourier series that is smoother from one line to the next, each time with other random shifts. That changes the given tables of Seebeck coefficients and conductivities by 2% or less, with a coefficient's size taken as at least 86 μV/K and at most 500."]}, "run_times": {"this_property": ["r²SCAN single point, 2 runs (40 atoms): 10 s (24 k-points) and 16 s (90 k-points) on 16 vCPUs (AMD EPYC).", "r²SCAN single point with band energies, 3 runs (40 atoms, 24 k-points): from 10 s (bands at 15 k-points) to 31 s (bands at 113 k-points) on 16 vCPUs (AMD EPYC), summing to 55 s.", "r²SCAN+SOC single point with band energies, 2 runs (40 atoms, 24 k-points): 75 s (bands at 46 k-points) and 2.2 min (bands at 153 k-points) on 16 vCPUs.", "r²SCAN+SOC single point with band energies, 2 runs (40 atoms, 24 k-points, bands at 150 k-points): 2.3 to 2.6 min each on 16 vCPUs (Intel Xeon).", "BoltzTraP2, band interpolation and Boltzmann transport, 3 runs (40 atoms, 13 bands): from 18 s to 18 s (both of those: 453 irreducible k-points) on 4 vCPUs (AMD EPYC), summing to 54 s.", "BoltzTraP2, band interpolation and search for valleys (40 atoms, 13 bands, 159 irreducible k-points): 2 s on 4 vCPUs (AMD EPYC).", "Together these used 2.7 vCPU-hours."]}}